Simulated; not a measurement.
{"material": "amorphous SiO₂/largely crystalline HfO₂ with an oxide layer of 75% Ba and 25% Dy", "family": "dipole layers between amorphous silica and largely crystalline hafnia", "design": {"dopant": "Ba", "codopant": "Dy", "share": 25}, "added_cations_1e14_per_cm2": {"Ba": 5.44, "Dy": 1.81}, "method": "Learned potentials made this structure. NEP89 quenched the two films, and PET-MAD relaxed them, and then, with every mass set to 25 u, melted the middle of the stack at 5000 K, held it at 3200 K for 4.5 ps, cooled it to 1400 K in 9 ps and then to 100 K, and relaxed it. r²SCAN in our DFT code at 500 eV (PAW, Γ point, dipole correction) then relaxed it for up to 12 steps, towards 0.12 eV/Å. Atoms tagged 0 stayed where the potentials put them, and those tagged 2 moved as one body. The undoped stacks' and crystalline oxides' values were calculated beforehand in our DFT code, with the same PAW files. A threshold shift is the vacuum step of a blank, which is the same stack with a layer of HfO₂, less this stack's. The learned potential is poor for open 4f shells, so it melted Y in place of Dy, and only the DFT relaxation tells the two apart. There Dy is trivalent, with its 4f electrons held in the core, so their levels are left out of the gap.", "check_against_measurements": "This method missed its check: for six elements, differences between mean shifts were 0.32 V off, where 0.25 was allowed and predicting no change gives 0.44. That supports a large change's direction, and not its size. The other quantities are unchecked. No measured shift was compared for Ba. Measured with Dy alone, in other stacks: about −0.25 V from a 1 nm cap, of which an unknown share reached the interface (Van Elshocht et al., Journal of Vacuum Science and Technology B 27, 209, 2009).", "limits": "There is no silicon channel, gate metal or fixed charge, and the layer was put at the interface by hand. The potentials have no explicit long-range electrostatics. PET-MAD's energies favour large dipoles more than r²SCAN's do, so it probably exaggerates differences between layers. The slab's free faces can set its gap. The melt's height is fixed by an assumed volume for each oxide, which the added thickness mostly repeats.", "note": "This is one small glass. Its step scatters from glass to glass by 0.6 to 1.2 V, depending on the layer, so only the mean of many is a prediction. A state's shares are as our DFT code divides it among the atoms, and another division would give other shares.", "caution": "Some of these results are doubtful; see the notes after them.", "zero_of_the_shifts": "The blank only adds HfO₂ to HfO₂, which should shift nothing, yet its vacuum step lies 0.26 ± 0.05 V from that of the stack with no layer, for an unknown cause. So the zero of these shifts is unsure by about that much, and those from the blank were mostly more negative than the measured ones.", "threshold_shift_of_all_cells_V": {"mean": -1.202, "standard_error": 0.08, "cells": 128, "mean_from_the_stack_with_no_layer": -0.937}, "r2SCAN": {"vacuum_step_hafnia_less_silica_eV": 0.212, "slab_gap_eV": 3.146, "highest_filled_state_shares": {"Si": 0.01, "O": 0.94, "Hf": 0.04, "Dy": 0.0, "Ba": 0.01}, "lowest_empty_state_shares": {"Si": 0.1, "O": 0.58, "Hf": 0.01, "Dy": 0.01, "Ba": 0.31}, "threshold_shift_V": -1.692, "largest_force_left_eV_per_angstrom": 0.11, "dopants": {"Ba": {"effective_coordination_number": 4.6, "oxygen_bond_angstrom": 2.658, "share_of_its_oxygens_on_Si": 0.75, "share_of_its_oxygens_on_Hf": 0.36}, "Dy": {"effective_coordination_number": 4.91, "oxygen_bond_angstrom": 2.236, "share_of_its_oxygens_on_Si": 0.8, "share_of_its_oxygens_on_Hf": 0.2}}, "Si_O_Si_bridges": 39, "oxygens_on_one_Si": 18, "O_O_bonds": 0}, "structure_from_the_learned_potentials": {"cell_angstrom": [10.5, 10.5, 30.0], "elements": "Si O Si O O O O O O Si O O Si O O O Si O O O Si O O O Si O O O O O Si O Si Si Si Si Si Si O O O O O Si Si O O O Si O O Si O Si Si O O Si O Si O O O O Si O O O O O Si O O Hf O O O O O O O O Hf Hf O Hf O O Hf O O O O O O O O O Hf Hf Hf Hf Hf Hf Hf O Hf O O O O O Hf Hf Hf Hf O O O Hf O O O Hf O O O Hf O O O O O Hf Hf O O O O Hf O Hf O O Dy O Ba Ba O Dy Ba O Ba O Ba O O O O O Ba", "tags": "00101001100001000111111100000101000011100011011011010110011001000110111021122122111211212121211222121211122111121121221122221122221212211212122111111111111111111", "positions_angstrom": [[4.132, 8.754, 6.117], [2.688, 8.373, 5.415], [2.636, 9.223, 11.107], [7.721, 10.191, 6.478], [3.05, 8.876, 12.626], [3.812, 10.216, 6.725], [1.936, 1.716, 6.235], [5.654, 1.287, 9.848], [0.215, 9.165, 13.668], [5.612, 3.394, 6.829], [0.353, 2.418, 8.325], [10.269, 0.332, 6.831], [8.254, 7.881, 8.652], [9.515, 2.845, 10.463], [8.756, 3.938, 8.087], [3.432, 5.638, 8.535], [9.342, 2.672, 8.918], [3.231, 8.134, 10.009], [1.298, 4.664, 17.558], [6.635, 3.678, 11.056], [2.373, 3.588, 17.02], [4.036, 2.877, 10.443], [1.583, 2.284, 16.438], [1.575, 6.132, 10.206], [0.407, 1.832, 6.787], [3.043, 1.366, 8.505], [9.001, 9.326, 8.635], [4.945, 4.82, 6.405], [0.233, 7.231, 5.736], [6.437, 4.872, 13.434], [9.237, 6.753, 6.175], [4.338, 6.2, 14.204], [8.638, 3.799, 6.46], [2.546, 6.866, 9.16], [3.883, 5.871, 6.98], [1.753, 7.31, 6.262], [4.045, 5.838, 15.877], [8.999, 2.033, 13.679], [8.334, 8.6, 11.912], [9.83, 2.774, 5.959], [2.514, 5.866, 6.085], [5.71, 3.415, 8.433], [8.305, 5.752, 11.891], [6.923, 8.778, 15.397], [7.04, 8.724, 6.259], [8.075, 0.966, 12.861], [3.548, 0.154, 10.864], [8.46, 1.379, 8.441], [5.675, 2.963, 9.979], [1.114, 9.688, 10.917], [4.424, 7.41, 7.005], [7.663, 7.213, 11.544], [5.634, 8.903, 5.455], [5.869, 6.384, 13.693], [7.519, 4.378, 12.301], [9.16, 6.843, 7.798], [8.917, 5.226, 5.747], [3.979, 1.295, 9.848], [7.639, 7.192, 9.941], [3.354, 1.25, 6.936], [6.888, 8.104, 7.78], [0.024, 1.585, 13.197], [7.098, 3.296, 6.163], [4.581, 2.198, 6.425], [8.854, 0.055, 7.591], [8.268, 9.268, 14.581], [10.352, 10.26, 16.005], [1.863, 7.658, 7.882], [6.134, 7.178, 12.245], [3.154, 4.432, 15.796], [9.809, 9.087, 15.022], [8.114, 7.74, 5.512], [9.146, 1.463, 24.531], [6.746, 3.116, 20.006], [8.745, 7.303, 18.565], [6.337, 1.46, 24.581], [9.147, 4.965, 24.528], [1.449, 9.723, 18.024], [1.407, 3.211, 22.769], [3.902, 8.461, 24.532], [5.199, 8.31, 20.524], [1.095, 7.277, 18.367], [4.688, 6.333, 20.567], [10.441, 10.21, 24.157], [5.398, 5.642, 16.631], [4.683, 10.257, 20.59], [3.897, 1.468, 24.527], [2.851, 5.069, 20.95], [7.775, 1.462, 23.058], [6.656, 3.015, 18.107], [3.938, 6.71, 22.572], [6.607, 10.212, 19.503], [9.153, 8.463, 24.531], [8.88, 2.22, 15.293], [3.452, 3.145, 18.188], [3.894, 4.965, 24.532], [6.336, 4.961, 24.582], [3.932, 3.218, 22.572], [3.01, 8.234, 17.992], [5.191, 6.712, 24.158], [6.599, 8.306, 18.773], [2.526, 4.963, 23.056], [10.042, 3.149, 20.487], [8.613, 6.559, 20.411], [3.475, 3.096, 20.258], [6.657, 3.212, 22.768], [10.444, 6.712, 24.153], [9.22, 3.118, 18.738], [9.072, 10.473, 18.309], [7.957, 1.673, 20.937], [3.046, 7.12, 16.223], [9.183, 3.21, 22.574], [1.534, 5.542, 19.315], [10.152, 8.677, 17.85], [7.774, 4.962, 23.057], [8.759, 10.342, 20.294], [9.186, 10.21, 22.574], [1.088, 4.962, 24.579], [7.954, 8.456, 20.938], [1.542, 10.224, 20.057], [1.087, 1.461, 24.585], [6.344, 8.463, 24.583], [6.661, 10.211, 22.766], [5.187, 3.212, 24.155], [7.93, 4.68, 20.934], [5.17, 1.786, 20.252], [6.662, 6.713, 22.771], [5.194, 10.21, 24.156], [1.41, 10.212, 22.769], [3.937, 10.208, 22.575], [2.564, 8.776, 20.957], [9.187, 6.713, 22.571], [10.152, 7.755, 15.879], [2.53, 8.463, 23.058], [2.523, 1.462, 23.058], [2.734, 1.275, 20.968], [4.962, 8.486, 17.715], [1.413, 6.714, 22.764], [3.442, 6.566, 19.048], [10.437, 3.21, 24.158], [5.182, 4.356, 20.391], [7.779, 8.462, 23.059], [1.094, 8.46, 24.581], [1.41, 3.396, 19.878], [9.803, 10.245, 11.954], [6.726, 7.233, 14.77], [5.963, 10.036, 12.486], [1.744, 7.073, 13.888], [3.557, 10.201, 18.999], [9.924, 1.684, 17.136], [1.914, 0.601, 14.524], [10.314, 5.43, 20.302], [1.358, 3.783, 10.581], [8.608, 3.506, 13.047], [5.448, 0.961, 17.359], [10.497, 1.134, 20.439], [6.589, 6.42, 19.584], [7.412, 8.725, 16.916], [5.735, 9.781, 15.002], [10.357, 9.048, 20.022], [7.714, 5.025, 16.91]]}, "structure_after_r2SCAN": {"cell_angstrom": [10.5, 10.5, 30.0], "elements": "Si O Si O O O O O O Si O O Si O O O Si O O O Si O O O Si O O O O O Si O Si Si Si Si Si Si O O O O O Si Si O O O Si O O Si O Si Si O O Si O Si O O O O Si O O O O O Si O O Hf O O O O O O O O Hf Hf O Hf O O Hf O O O O O O O O O Hf Hf Hf Hf Hf Hf Hf O Hf O O O O O Hf Hf Hf Hf O O O Hf O O O Hf O O O Hf O O O O O Hf Hf O O O O Hf O Hf O O Dy O Ba Ba O Dy Ba O Ba O Ba O O O O O Ba", "tags": "00101001100001000111111100000101000011100011011011010110011001000110111021122122111211212121211222121211122111121121221122221122221212211212122111111111111111111", "positions_angstrom": [[4.132, 8.754, 6.117], [2.688, 8.373, 5.415], [2.658, 9.154, 11.037], [7.721, 10.191, 6.478], [3.02, 8.737, 12.543], [3.812, 10.216, 6.725], [1.936, 1.716, 6.235], [5.663, 1.176, 9.684], [0.128, 8.773, 13.364], [5.612, 3.394, 6.829], [0.353, 2.418, 8.325], [10.269, 0.332, 6.831], [8.254, 7.881, 8.652], [9.543, 2.904, 10.445], [8.756, 3.938, 8.087], [3.432, 5.638, 8.535], [9.342, 2.672, 8.918], [3.305, 8.114, 9.93], [1.261, 4.056, 17.258], [6.796, 3.449, 10.951], [2.39, 3.028, 16.743], [4.12, 2.77, 10.474], [1.649, 1.678, 16.232], [1.604, 6.144, 10.242], [0.407, 1.832, 6.787], [3.043, 1.366, 8.505], [9.001, 9.326, 8.635], [4.945, 4.82, 6.405], [0.233, 7.231, 5.736], [6.525, 4.553, 13.284], [9.237, 6.753, 6.175], [4.273, 5.711, 13.878], [8.638, 3.799, 6.46], [2.546, 6.866, 9.16], [3.883, 5.871, 6.98], [1.753, 7.31, 6.262], [4.003, 5.262, 15.551], [9.095, 1.8, 13.58], [8.244, 8.431, 11.735], [9.83, 2.774, 5.959], [2.514, 5.866, 6.085], [5.71, 3.415, 8.433], [8.381, 5.574, 11.789], [6.885, 8.383, 15.248], [7.04, 8.724, 6.259], [8.112, 0.791, 12.751], [3.585, 0.085, 10.852], [8.46, 1.379, 8.441], [5.734, 2.836, 9.932], [1.16, 9.638, 10.766], [4.424, 7.41, 7.005], [7.641, 6.989, 11.433], [5.634, 8.903, 5.455], [5.832, 6.009, 13.518], [7.682, 4.148, 12.198], [9.16, 6.843, 7.798], [8.917, 5.226, 5.747], [4.006, 1.216, 9.83], [7.635, 7.006, 9.826], [3.354, 1.25, 6.936], [6.888, 8.104, 7.78], [0.076, 1.302, 13.033], [7.098, 3.296, 6.163], [4.581, 2.198, 6.425], [8.854, 0.055, 7.591], [8.196, 8.865, 14.364], [10.338, 9.884, 15.664], [1.863, 7.658, 7.882], [6.117, 6.85, 12.093], [3.109, 3.854, 15.468], [9.76, 8.696, 14.75], [8.114, 7.74, 5.512], [9.15, 0.808, 24.245], [6.771, 2.495, 19.717], [8.728, 6.674, 18.264], [6.341, 0.806, 24.295], [9.151, 4.311, 24.243], [1.45, 9.105, 17.739], [1.411, 2.557, 22.484], [3.906, 7.807, 24.246], [5.18, 7.675, 20.212], [1.091, 6.651, 18.098], [4.691, 5.684, 20.288], [10.445, 9.555, 23.872], [5.397, 4.999, 16.196], [4.702, 9.637, 20.323], [3.901, 0.813, 24.241], [2.843, 4.426, 20.668], [7.778, 0.808, 22.772], [6.626, 2.433, 17.821], [3.942, 6.056, 22.286], [6.61, 9.588, 19.25], [9.156, 7.809, 24.246], [8.975, 1.938, 15.19], [3.482, 2.638, 17.908], [3.898, 4.311, 24.247], [6.34, 4.306, 24.296], [3.936, 2.564, 22.286], [3.046, 7.61, 17.782], [5.195, 6.057, 23.872], [6.602, 7.679, 18.522], [2.529, 4.309, 22.77], [10.048, 2.535, 20.252], [8.609, 5.912, 20.123], [3.477, 2.471, 19.988], [6.661, 2.558, 22.483], [10.448, 6.058, 23.868], [9.154, 2.514, 18.545], [9.152, 9.881, 18.063], [7.947, 1.031, 20.665], [3.026, 6.533, 15.954], [9.187, 2.556, 22.289], [1.533, 4.907, 19.03], [10.154, 8.05, 17.606], [7.778, 4.308, 22.772], [8.759, 9.72, 20.026], [9.19, 9.556, 22.288], [1.091, 4.308, 24.293], [7.948, 7.81, 20.644], [1.538, 9.593, 19.787], [1.09, 0.806, 24.299], [6.347, 7.809, 24.298], [6.664, 9.557, 22.48], [5.19, 2.558, 23.87], [7.947, 4.031, 20.659], [5.174, 1.163, 19.927], [6.666, 6.059, 22.485], [5.198, 9.556, 23.87], [1.414, 9.558, 22.484], [3.94, 9.554, 22.289], [2.55, 8.12, 20.644], [9.19, 6.059, 22.286], [10.147, 7.341, 15.555], [2.533, 7.809, 22.772], [2.527, 0.808, 22.773], [2.758, 0.628, 20.678], [4.988, 7.801, 17.414], [1.417, 6.059, 22.478], [3.449, 5.891, 18.758], [10.441, 2.556, 23.872], [5.194, 3.718, 20.128], [7.782, 7.808, 22.773], [1.097, 7.806, 24.295], [1.411, 2.754, 19.568], [9.791, 10.016, 11.794], [6.6, 6.878, 14.623], [6.032, 9.823, 12.445], [1.717, 6.728, 13.633], [3.585, 9.559, 18.72], [10.013, 1.158, 16.985], [1.952, 0.126, 14.298], [10.319, 4.799, 20.02], [1.398, 3.741, 10.594], [8.776, 3.328, 13.01], [5.355, 0.416, 17.154], [10.508, 0.518, 20.182], [6.594, 5.777, 19.317], [7.448, 8.3, 16.73], [5.71, 9.424, 14.885], [10.359, 8.415, 19.759], [7.723, 4.349, 16.576]]}, "notes_on_the_results": {"known_limit": "Where our DFT code holds a lanthanide's 4f shell in the core, it uses pslibrary's PAW files with an added f projector. That projector was set by agreement with VASP, so a repeat in VASP isn't wholly independent. "}, "run_times": ["melt and quench of 2 cells with the learned potential PET-MAD, 64 runs (161 atoms): 2,192 to 5,043 s each on 4 vCPUs (AMD EPYC, Intel Xeon).", "r²SCAN relaxation in our DFT code, 128 runs (161 atoms): 113 to 1,314 s each on 16 vCPUs (AMD EPYC, Intel Xeon).", "HSE06 single point in our DFT code, 4 runs (161 atoms): 537 to 1,134 s each on 16 vCPUs (AMD EPYC, Intel Xeon)."]}